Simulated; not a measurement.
{"series": "Crystals in P2_13 with 4 Pd, 4 Se and 4 X in the primitive cell: Hall coefficients", "what_changes": "the element X, and at times its site or the structure's type", "about": "These values are gathered from the members' own records, and the series may have further members that aren't given here. A pair of members is compared in the methods that have both. The methods disagree on it if two put it in opposite orders, each by more than any stated margin, and it's otherwise too close to tell if one is within that margin. Signs are counted likewise. A percentage is null where the mean size is within the margin. Agreement between methods doesn't show that they're right.", "quantities": [{"quantity": "the mean weak-field Hall coefficient at 295 K, for equal mean free paths, in 1e-10 m³/C", "methods_and_checks": ["Plane-wave PAW DFT, on perfect crystals at zero pressure, some of which may really be disordered, or stable only at another pressure or temperature. The main method is r²SCAN. Every method takes the main one's 0 K lattice. The transport is semiclassical, and the scattering isn't calculated: all states are assumed to have equal paths. The mean is a third of the Hall tensor's trace, and is negative for electrons. Our Hall coefficients missed their lab check, which was fixed beforehand for equal paths. In 15 nonmagnetic compounds at room temperature, two of them silicides and none an aluminide, the main method's differed from the measured ones by a median 59%, with one sign wrong, and 5 of 14 elements' signs were wrong too. For equal times the compounds' differed by 57%, with no sign wrong. With the phonons' own scattering they differed by 39%, with no sign wrong, in the 14 that gave a value. Most of the measurements are of films or were read off figures, and three doubtful ones were left out. Other studies of three of our worst misses, which we looked for only afterwards, differ from those used by up to tenfold and lie nearer to ours, so these figures may overstate our errors up to twofold."], "members": [{"member": "PdAsSe (P2_13)", "note": "In HSE06 the program warned of a possible lower state, with a gap or unpaired spins, though true metals can get that warning too. None was searched for. The mean Hall coefficient's sign depends on the scattering: r²SCAN's for equal paths is the opposite of that for equal times, and so may be wrong.", "r²SCAN": 2.43, "PBEsol": 2.15, "LAK": 2.91, "HSE06": 3.58, "r²SCAN with spin–orbit coupling": 2.02}, {"member": "PdSbSe (P2_13)", "note": "In HSE06 the program warned of a possible lower state, with a gap or unpaired spins, though true metals can get that warning too. None was searched for. The mean Hall coefficient's sign depends on the scattering: r²SCAN's for equal paths is the opposite of that for equal times, and so may be wrong.", "r²SCAN": 4.97, "PBEsol": 4.45, "LAK": 5.82, "HSE06": 6.3, "r²SCAN with spin–orbit coupling": 4.74}, {"member": "BiPdSe (P2_13)", "note": "In HSE06 the program warned of a possible lower state, with a gap or unpaired spins, though true metals can get that warning too. None was searched for. The mean Hall coefficient's sign depends on the scattering: r²SCAN's for equal paths is the opposite of that for equal times, and so may be wrong.", "r²SCAN": 8.0, "PBEsol": 6.79, "LAK": 8.93, "HSE06": 10.0, "r²SCAN with spin–orbit coupling": 5.92}], "agreement": {"margin": 0.05, "all methods": {"on_each_member's_sign": {"agree": 3, "disagree": 0}, "on_each_pair's_order": {"agree": 3, "disagree": 0}}, "PBEsol against r²SCAN": {"on_each_member's_sign": {"agree": 3, "disagree": 0}, "on_each_pair's_order": {"agree": 3, "disagree": 0}, "mean_difference": -0.67, "mean_absolute_difference_as_percent_of_the_mean_size": 13.1, "mean_absolute_difference_in_changes_between_members_as_percent_of_their_mean_size": 16.7}, "LAK against r²SCAN": {"on_each_member's_sign": {"agree": 3, "disagree": 0}, "on_each_pair's_order": {"agree": 3, "disagree": 0}, "mean_difference": 0.753, "mean_absolute_difference_as_percent_of_the_mean_size": 14.7, "mean_absolute_difference_in_changes_between_members_as_percent_of_their_mean_size": 8.1}, "HSE06 against r²SCAN": {"on_each_member's_sign": {"agree": 3, "disagree": 0}, "on_each_pair's_order": {"agree": 3, "disagree": 0}, "mean_difference": 1.49, "mean_absolute_difference_as_percent_of_the_mean_size": 29.1, "mean_absolute_difference_in_changes_between_members_as_percent_of_their_mean_size": 15.3}, "r²SCAN with spin–orbit coupling against r²SCAN": {"on_each_member's_sign": {"agree": 3, "disagree": 0}, "on_each_pair's_order": {"agree": 3, "disagree": 0}, "mean_difference": -0.907, "mean_absolute_difference_as_percent_of_the_mean_size": 17.7, "mean_absolute_difference_in_changes_between_members_as_percent_of_their_mean_size": 33.2}}}, {"quantity": "the mean weak-field Hall coefficient at 295 K, for equal relaxation times, in 1e-10 m³/C", "methods_and_checks": ["Plane-wave PAW DFT, on perfect crystals at zero pressure, some of which may really be disordered, or stable only at another pressure or temperature. The main method is r²SCAN. Every method takes the main one's 0 K lattice. The transport is semiclassical, and the scattering isn't calculated: all states are assumed to have equal times. The mean is a third of the Hall tensor's trace, and is negative for electrons. Our Hall coefficients missed their lab check, which was fixed beforehand for equal paths. In 15 nonmagnetic compounds at room temperature, two of them silicides and none an aluminide, the main method's differed from the measured ones by a median 59%, with one sign wrong, and 5 of 14 elements' signs were wrong too. For equal times the compounds' differed by 57%, with no sign wrong. With the phonons' own scattering they differed by 39%, with no sign wrong, in the 14 that gave a value. Most of the measurements are of films or were read off figures, and three doubtful ones were left out. Other studies of three of our worst misses, which we looked for only afterwards, differ from those used by up to tenfold and lie nearer to ours, so these figures may overstate our errors up to twofold."], "members": [{"member": "PdAsSe (P2_13)", "note": "In HSE06 the program warned of a possible lower state, with a gap or unpaired spins, though true metals can get that warning too. None was searched for. The mean Hall coefficient's sign depends on the scattering: r²SCAN's for equal paths is the opposite of that for equal times, and so may be wrong.", "r²SCAN": -2.71, "PBEsol": -1.75, "LAK": -3.77, "HSE06": -2.98, "r²SCAN with spin–orbit coupling": -3.02}, {"member": "PdSbSe (P2_13)", "note": "In HSE06 the program warned of a possible lower state, with a gap or unpaired spins, though true metals can get that warning too. None was searched for. The mean Hall coefficient's sign depends on the scattering: r²SCAN's for equal paths is the opposite of that for equal times, and so may be wrong.", "r²SCAN": -8.24, "PBEsol": -6.06, "LAK": -9.91, "HSE06": -8.62, "r²SCAN with spin–orbit coupling": -8.53}, {"member": "BiPdSe (P2_13)", "note": "In HSE06 the program warned of a possible lower state, with a gap or unpaired spins, though true metals can get that warning too. None was searched for. The mean Hall coefficient's sign depends on the scattering: r²SCAN's for equal paths is the opposite of that for equal times, and so may be wrong.", "r²SCAN": -6.13, "PBEsol": -4.19, "LAK": -7.86, "HSE06": -6.17, "r²SCAN with spin–orbit coupling": -7.18}], "agreement": {"margin": 0.05, "all methods": {"on_each_member's_sign": {"agree": 3, "disagree": 0}, "on_each_pair's_order": {"agree": 3, "disagree": 0}}, "PBEsol against r²SCAN": {"on_each_member's_sign": {"agree": 3, "disagree": 0}, "on_each_pair's_order": {"agree": 3, "disagree": 0}, "mean_difference": 1.69, "mean_absolute_difference_as_percent_of_the_mean_size": 29.7, "mean_absolute_difference_in_changes_between_members_as_percent_of_their_mean_size": 22.1}, "LAK against r²SCAN": {"on_each_member's_sign": {"agree": 3, "disagree": 0}, "on_each_pair's_order": {"agree": 3, "disagree": 0}, "mean_difference": -1.49, "mean_absolute_difference_as_percent_of_the_mean_size": 26.1, "mean_absolute_difference_in_changes_between_members_as_percent_of_their_mean_size": 12.1}, "HSE06 against r²SCAN": {"on_each_member's_sign": {"agree": 3, "disagree": 0}, "on_each_pair's_order": {"agree": 3, "disagree": 0}, "mean_difference": -0.23, "mean_absolute_difference_as_percent_of_the_mean_size": 4.0, "mean_absolute_difference_in_changes_between_members_as_percent_of_their_mean_size": 6.1}, "r²SCAN with spin–orbit coupling against r²SCAN": {"on_each_member's_sign": {"agree": 3, "disagree": 0}, "on_each_pair's_order": {"agree": 3, "disagree": 0}, "mean_difference": -0.55, "mean_absolute_difference_as_percent_of_the_mean_size": 9.7, "mean_absolute_difference_in_changes_between_members_as_percent_of_their_mean_size": 13.7}}}, {"quantity": "the transverse magnetoresistance at 295 K, in 10 T and for a path of 10 nm, in %", "methods_and_checks": ["Plane-wave PAW DFT, on perfect crystals at zero pressure, some of which may really be disordered, or stable only at another pressure or temperature. The main method is r²SCAN. Every method takes the main one's 0 K lattice. The transport is semiclassical, and the scattering isn't calculated: all states are assumed to have equal paths. It's a mean over three axes at right angles, and has no lab check."], "members": [{"member": "PdAsSe (P2_13)", "note": "In HSE06 the program warned of a possible lower state, with a gap or unpaired spins, though true metals can get that warning too. None was searched for.", "r²SCAN": 1.6, "PBEsol": 1.5, "LAK": 1.7, "HSE06": 1.8, "r²SCAN with spin–orbit coupling": 1.7}, {"member": "PdSbSe (P2_13)", "note": "In HSE06 the program warned of a possible lower state, with a gap or unpaired spins, though true metals can get that warning too. None was searched for.", "r²SCAN": 1.8, "PBEsol": 1.8, "LAK": 1.7, "HSE06": 1.8, "r²SCAN with spin–orbit coupling": 2.0}, {"member": "BiPdSe (P2_13)", "note": "In HSE06 the program warned of a possible lower state, with a gap or unpaired spins, though true metals can get that warning too. None was searched for.", "r²SCAN": 1.8, "PBEsol": 1.8, "LAK": 1.7, "HSE06": 1.8, "r²SCAN with spin–orbit coupling": 1.9}], "agreement": {"margin": 0.01, "all methods": {"on_each_member's_sign": {"agree": 3, "disagree": 0}, "on_each_pair's_order": {"agree": 0, "disagree": 0, "too_close_to_tell": 3}}, "PBEsol against r²SCAN": {"on_each_member's_sign": {"agree": 3, "disagree": 0}, "on_each_pair's_order": {"agree": 2, "disagree": 0, "too_close_to_tell": 1}, "mean_difference": -0.0333, "mean_absolute_difference_as_percent_of_the_mean_size": 1.9, "mean_absolute_difference_in_changes_between_members_as_percent_of_their_mean_size": 50.0}, "LAK against r²SCAN": {"on_each_member's_sign": {"agree": 3, "disagree": 0}, "on_each_pair's_order": {"agree": 0, "disagree": 0, "too_close_to_tell": 3}, "mean_difference": -0.0333, "mean_absolute_difference_as_percent_of_the_mean_size": 5.8, "mean_absolute_difference_in_changes_between_members_as_percent_of_their_mean_size": 100.0}, "HSE06 against r²SCAN": {"on_each_member's_sign": {"agree": 3, "disagree": 0}, "on_each_pair's_order": {"agree": 0, "disagree": 0, "too_close_to_tell": 3}, "mean_difference": 0.0667, "mean_absolute_difference_as_percent_of_the_mean_size": 3.8, "mean_absolute_difference_in_changes_between_members_as_percent_of_their_mean_size": 100.0}, "r²SCAN with spin–orbit coupling against r²SCAN": {"on_each_member's_sign": {"agree": 3, "disagree": 0}, "on_each_pair's_order": {"agree": 2, "disagree": 0, "too_close_to_tell": 1}, "mean_difference": 0.133, "mean_absolute_difference_as_percent_of_the_mean_size": 7.7, "mean_absolute_difference_in_changes_between_members_as_percent_of_their_mean_size": 50.0}}}]}